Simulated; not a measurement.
{"formula": "BiScSe3", "space_group": "P2_1/m", "property": "electric field gradients and quadrupole couplings", "method": {"name": "r²SCAN+rVV10", "program": "dft", "known_error": "In our tests on 74 crystals, 83 quadrupole couplings of various elements lay typically 10% from the measured ones, and within 25% four times in five, though small ones can be far off."}, "notes": ["The gradients are for atoms at rest. Vzz is the tensor's principal value of largest size. A coupling is the size of eQVzz/h, for the isotope's tabulated quadrupole moment Q (Stone, IAEA, INDC(NDS)-0833, 2021, and for Bi arXiv:2503.19488). A site's number counts its element's sites in the structure's order. The gradients are calculated with harder PAW data than usual, which can change the gradients at elements other than Bi by about a tenth.", "Spin–orbit coupling is left out, which can move the gradients at and beside Bi. In our tests it moved some heavy elements' by next to nothing, and Bi's in Bi₂Se₃ by over half.", "The remaining notes are on the crystal's structure and ground state.", "Without spin–orbit coupling, the gap in r²SCAN+rVV10 of a compound of Pb, Bi or Po can be far wider than the real one, as it is in PbTe and Bi₂Te₃.", "With spin–orbit coupling a gap in r²SCAN+rVV10 is usually too narrow, so it needn't be nearer the real one than the gap without."], "caution": "Some of these results are doubtful; see the notes after them.", "values": {"sites": {"Bi": {"Vzz_1e21_V_per_m2": 9.47, "asymmetry": 0.1, "Vzz_axis": "towards a neighbouring Se", "isotope": "209Bi", "quadrupole_coupling_size_MHz": 96.7, "highest_NQR_line_MHz": 16.1}, "Sc": {"Vzz_1e21_V_per_m2": -0.57, "asymmetry": 0.8, "isotope": "45Sc", "quadrupole_coupling_size_MHz": 3.04, "highest_NQR_line_MHz": 0.607}, "Se1": {"Vzz_1e21_V_per_m2": 8.33, "asymmetry": 0.3}, "Se2": {"Vzz_1e21_V_per_m2": -6.01, "asymmetry": 0.25}, "Se3": {"Vzz_1e21_V_per_m2": -7.97, "asymmetry": 0.57}}}, "structure": {"cell": {"a": 6.721, "b": 3.975, "c": 10.413, "beta": 100.11}, "sites": [["Bi", "2e", 0.151, 0.25, 0.1485], ["Sc", "2e", 0.2655, 0.25, 0.5149], ["Se", "2e", 0.5363, 0.25, 0.3466], ["Se", "2e", 0.7365, 0.25, 1.0141], ["Se", "2e", 0.9466, 0.25, 0.6388]], "relaxed_in": "r²SCAN+rVV10", "starting_structure": "a calculated one from the Alexandria database"}, "ground_state": {"method": "r²SCAN+rVV10", "program": "dft", "energy_above_hull_meV_per_atom": 35, "magnetic_order": "none"}, "notes_on_the_results": {"notes": ["By Löwdin's projections, Bi's p orbital along the axis of Vzz holds 0.75 electrons, and the two across it 0.77 each on average. These counts move charge from anions to cations, so they compare only between sites with like neighbours, and to about 0.03 electron. So small an imbalance says little about the gradient.", "Where the asymmetry is near 1, Vzz's sign and axis say little."]}, "run_times": {"this_property": ["r²SCAN+rVV10 single point with electric field gradients (10 atoms, 150 k-points, 800 eV cutoff): 18 s on 16 vCPUs (AMD EPYC).", "r²SCAN+rVV10 single point (10 atoms, 150 k-points): 12 s on 16 vCPUs (Intel Xeon).", "Together these used 8.0 vCPU-minutes."]}}